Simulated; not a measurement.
{"formula": "MgAu5As", "space_group": "P4/mmm", "property": "optical response and colour of a metal", "method": {"name": "r²SCAN", "program": "dft", "known_error": "In our tests on 21 metals, its reflectance near 633 nm missed the measured one by 4 percentage points in the median, but by 19 to 28 in copper, TiN and AuAl₂, and in an earlier test by 38 in VN."}, "notes": ["The spectrum is that of independent particles, without local fields or spin–orbit coupling. The free electrons' damping isn't calculated, but taken as 0.1 eV. The transitions between bands are smeared by 0.1 eV, and their lifetimes, which would smooth peaks and dips, are left out.", "A reflectance is a flat surface's at normal incidence, and the colour is that of its mirror reflection in daylight. They and ε are means over polarisations. The film is free-standing and has that mean ε, and the sunlight is AM1.5G. The sphere is far smaller than the wavelength, and a value for a range is a mean over photon energy.", "r²SCAN puts the filled d bands of Au too high, so any transitions from them begin too low, in a true metal by some tenths of an eV.", "The lowest plasmon is taken as the first energy at which ε₁ rises through zero with an ε₂ under 2, or under 5 if that zero is sharp."], "values": {"unscreened_plasma_energy_of_free_electrons_eV": 7.08, "least_unscreened_plasma_energy_over_polarisations_eV": 6.92, "polarisation_of_plasmon_and_onset": "none, as they are those of the mean ε", "lowest_plasmon_eV": null, "interband_onset_eV": null, "reflectance_percent": {"450 nm": 59, "550 nm": 69, "633 nm": 75, "650 nm": 77}, "permittivity_at_633_nm": {"ε1": -16, "ε2": 12}, "interband_ε2": {"0.5 eV": 110, "0.75 eV": 43, "1 eV": 28, "1.25 eV": 23, "1.5 eV": 20, "2 eV": 11, "3 eV": 8.1, "5 eV": 4.8}, "plasmonic_quality_−ε1/ε2_at_633_nm": 1.3, "colour_CIELAB": {"L*": 87, "a*": 1, "b*": 8, "C*": 8}, "sunlight_absorbed_by_an_opaque_piece_percent": 24, "daylight_through_a_10_nm_film_percent": 31, "width_of_hyperbolic_range_eV": 0.0, "absorption_of_a_small_sphere_in_water_um2_per_um3": {"400 to 700 nm": 21, "700 to 1350 nm": 2.8}, "mean_interband_ε2_from_800_to_2500_nm": 37}, "structure": {"cell": {"a": 4.154, "c": 7.537}, "sites": [["Mg", "1a", 0, 0, 0], ["Au", "1c", 0.5, 0.5, 0], ["Au", "4i", 0, 0.5, 0.2642], ["As", "1d", 0.5, 0.5, 0.5]], "relaxed_in": "r²SCAN", "starting_structure": "a calculated one from the Alexandria database"}, "ground_state": {"method": "r²SCAN", "program": "dft", "energy_above_hull_meV_per_atom": 115, "magnetic_order": "none"}, "notes_on_the_results": {"notes": ["The free electrons' plasma energy is 7.08 eV (6.9 across c and 7.4 along c). The mean ε₁ first rises through zero at 8.66 eV, but with an ε₂ of 2.6 that is too damped to count as a plasmon. With such a loss a zero counts only if its width is under a fifth of its energy, and this one's width is more than that energy. The mean ε has no plasmon up to 21 eV.", "The mean ε₂ of the transitions between bands is already over 1 at 0.3 eV, the lowest energy that is looked at, so no onset is given.", "At 633 nm, depending on the polarisation, it reflects 72% across c and 81% along c, a contrast of 9 points.", "The absorption of a small sphere of it in water has no strong, clear peak between 0.5 and 5 eV, but rises to 102 μm² per μm³ by 5 eV. The sphere's plasmon needs ε₁ near −3.5 and a small ε₂."]}, "run_times": {"this_property": ["r²SCAN single point with independent-particle optics (7 atoms, 486 k-points, 101 bands, k·p interpolation between the k-points): 67 s on 4 vCPUs (Intel Xeon)."]}}